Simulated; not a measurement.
{"formula": "HfTi2N3", "space_group": "Immm", "property": "phonon-limited electrical resistivity", "method": {"name": "Harmonic phonons and their coupling to the electrons by linear response in r²SCAN, without spin–orbit coupling, and then the Boltzmann equation, whose result our own script scales to the converged plasma energy", "program": "dft", "known_error": "In our tests it gave 0.35 to 1.6 times the measured resistivities of 37 compounds, and typically 0.85 times."}, "notes": ["Hf and Ti are ordered here on sites with like surroundings, over which a real sample may mix them at random. The resistivity is the ordered model's. Scattering by disorder is left out, and can far outweigh the phonons', so the disordered alloy's may be many times higher.", "The mesh of phonons stands for a supercell 11 Å wide. The electrons' smearing of 0.4 eV, with which the phonons were calculated, can hide a weak charge-density wave. For the sums over the Fermi surface, the phonons and their coupling were interpolated onto a much denser mesh.", "The resistivity that is given without an axis is the inverse of the conductivity's mean over directions, the mean free path is a mean too, and the plasma energy a root mean square.", "In our tests on 20 superconductors, λ in r²SCAN was typically 1.5 times the value inferred from experiment."], "caution": "Some of these results are doubtful; see the notes after them.", "structure": {"cell": {"a": 3.077, "b": 4.347, "c": 9.227}, "sites": [["Hf", "2a", 0, 0, 0], ["Ti", "4i", 0, 0, 0.3289], ["N", "2d", 0.5, 0, 0.5], ["N", "4j", 0.5, 0, 0.1704]], "relaxed_in": "r²SCAN", "starting_structure": "a calculated one from the Alexandria database"}, "values": {"resistivity_300K_microohm_cm": 23, "resistivity_by_axis_300K_microohm_cm": {"a": 22, "b": 23, "c": 25}, "resistivity_rise_300K_percent_per_K": 0.41, "resistivity_77K_microohm_cm": 2.5, "resistivity_of_8nm_wire_along_best_of_three_axes_300K_microohm_cm": 28, "current_weighted_mean_free_path_300K_nm": 3.3, "drude_lifetime_300K_fs": 4.3, "electronic_thermal_conductivity_by_wiedemann_franz_300K_W_per_m_K": 32, "plasma_energy_eV": 7.0, "plasma_energy_by_axis_eV": {"a": 6.9, "b": 7.8, "c": 6.2}, "root_mean_square_fermi_speed_1e6_m_per_s": 0.7, "states_of_both_spins_at_fermi_level_per_eV_per_atom": 0.4, "electron_phonon_coupling_lambda": 0.81, "transport_electron_phonon_coupling": 1.1, "phonon_energy_below_which_half_of_the_transport_coupling_lies_meV": 24, "phonon_energy_below_which_half_of_the_resistivity_at_77K_lies_meV": 18}, "ground_state": {"method": "r²SCAN", "program": "dft", "energy_above_hull_meV_per_atom": 32, "magnetic_order": "none"}, "notes_on_the_results": {"notes": ["In μΩ cm, the resistivity is 1207 times the transport coupling, λ_tr, over the square of the plasma energy in eV, times 0.88 for how fully 300 K excites the phonons, and times 0.97 for the rest: the current favours the states that scatter least, and the bands change within kT of the Fermi level. The rise with temperature and the value at 77 K are by Ziman's formula, which at 77 K lay 10 to 80% above the full Boltzmann equation in our tests.", "The wire is a square one along b, the best of three directions at right angles, whose walls scatter every electron diffusely. Wires in other directions may differ: in our two tests on cubic metals, they gave up to 7% more in NiAl, and about twice as much in ReO₃.", "The mean free path isn't scaled to the converged plasma energy, and its convergence with the mesh for the Fermi surface wasn't checked. With an eighth of the points on the mesh for the Fermi surface, the resistivity comes out 2% lower, and changes by up to 2% along single directions, and the wire's differs by 2%. The full mesh's density of states is within 3% of the converged one. The phonons' own mesh wasn't refined. At q = (0, 0.5, 0.5) and q = (0.5, 0, 0.5) in the reciprocal axes of the cell that is given, where a distortion would double the primitive cell, the phonons are merely interpolated, so an instability there could be missed."]}, "run_times": {"this_property": ["r²SCAN single point, 2 runs (6 atoms): 8 s (144 k-points) and 12 s (1,536 k-points) on 4 vCPUs (Intel Xeon).", "r²SCAN relaxation (6 atoms, 576 k-points, 4 steps): 10 s on 4 vCPUs (Intel Xeon 6975P-C).", "r²SCAN DFPT electron–phonon coupling with its ground state, Boltzmann resistivity and Eliashberg equations (6 atoms, 864 k-points, 32-point q-mesh, 16,384-point fine k- and q-mesh): 62 min on 60 vCPUs (Intel Xeon).", "Together these used 62 vCPU-hours."]}}